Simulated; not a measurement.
{"formula": "Ni5Ga6", "space_group": "Immm", "property": "relaxed structure and formation energy", "method": {"name": "r²SCAN", "program": "dft", "known_error": "On alloys and other crystals with few anions or none in our tests, it missed measured formation enthalpies by 0.05 eV per atom and volumes by 1.5% on average. Its competing phases and elements may have used any of our builds. Put on one zero, their energies agreed within 0.13 meV per atom in nine of ten, but about one magnetic run in fifty ended in another state."}, "notes": ["A learned potential took the relaxation's first steps, and DFT finished it. No distortion of lower symmetry was looked for, except any that an order of spins or orbitals brings, so the crystal may be unstable against one.", "The hull is built from a list of measured and predicted phases of these elements, in the same method. Most of those were relaxed by a learned potential and then loosely by DFT, which in a few left the potential's cell as it was.", "In our tests the cohesive energies of 22 transition metals missed by 0.4 eV per atom on average, and a compound carries its elements' errors in proportion.", "The states at the Fermi level are averaged over about 0.1 eV.", "A label such as Ni1 counts that element's sites, in the structure's order.", "The formation energy is relative to ferromagnetic fcc Ni and α-Ga.", "Our list of phases has no other structure of this formula, so none was compared."], "structure": {"cell": {"a": 4.003, "b": 5.833, "c": 11.893}, "sites": [["Ni", "2a", 0, 0, 0], ["Ni", "4i", 0, 0, 0.3257], ["Ni", "4j", 0.5, 0, 0.1661], ["Ga", "4h", 0, 0.2311, 0.5], ["Ga", "8l", 0, 0.2592, 0.1602]], "relaxed_in": "r²SCAN", "before_relaxation": {"source": "a calculated one from the Alexandria database", "space_group": "Immm", "cell": {"a": 4.065, "b": 5.9, "c": 12.055}, "sites": [["Ni", "2a", 0, 0, 0], ["Ni", "4i", 0, 0, 0.3261], ["Ni", "4j", 0.5, 0, 0.1666], ["Ga", "4h", 0, 0.2315, 0.5], ["Ga", "8l", 0, 0.259, 0.1601]]}}, "values": {"formation_energy_eV_per_atom": -0.37, "energy_above_hull_meV_per_atom": 43, "cohesive_energy_eV_per_atom": 4.03, "band_gap_eV": 0.0, "states_at_fermi_level_per_eV_per_atom": 0.4, "unenhanced_sommerfeld_coefficient_mJ_per_K2_per_mol_of_atoms": 0.94, "density_g_per_cm3": 8.51, "volume_Å3_per_atom": 12.62, "magnetic_order": "none", "dimensions_of_bonding": 3, "is_polar": false, "nearest_neighbours_Å": {"Ni–Ga": 2.43}, "neighbours": {"Ni1": "8 Ga (4 at 2.43 and 4 at 2.54 Å) and 4 Ni at 2.81 Å [distorted cuboctahedron]", "Ni2": "8 Ga (4 at 2.45, 2 at 2.47 and 2 at 2.48 Å) and 4 Ni (2 at 2.76 and 2 at 2.92 Å) [distorted anticuboctahedron]", "Ni3": "8 Ga (2 at 2.50, 4 at 2.51 and 2 at 2.52 Å) and 6 Ni (2 at 2.76, 2 at 2.81 and 2 at 2.92 Å)", "Ga1": "6 Ni (2 at 2.47, 2 at 2.52 and 2 at 2.54 Å) and 5 Ga (1 at 2.70 and 4 at 2.76 Å)", "Ga2": "7 Ni at 2.43 to 2.51 Å and 3 Ga (2 at 2.76 and 1 at 2.81 Å)"}, "lowest_mixture_of_other_formulas": [{"formula": "NiGa", "space_group": "P6/mmm", "share_of_atoms": 0.545, "formation_energy_eV_per_atom": -0.402, "structure_is_by_analogy": true}, {"formula": "Ni2Ga3", "space_group": "P-3m1", "share_of_atoms": 0.455, "formation_energy_eV_per_atom": -0.426, "structure_is_from": "the Materials Project"}], "energy_above_that_mixture_meV_per_atom": 43}, "notes_on_the_results": {"notes": ["The NiGa in the mixture lies 41 meV per atom below a measured form, which is in space group Pm-3m (COD 1523760).", "The relaxed crystal is itself among the listed phases, one from Alexandria.", "No lower state came from starting with parallel or opposed spins."]}, "run_times": {"relaxation_and_ground_state": ["The learned potential PET-OMat, first guess at the structure, which DFT may not use (11 atoms): 6 s on 4 vCPUs (AMD EPYC).", "r²SCAN single point, 11 runs (11 atoms): from 11 s (243 k-points, light settings) to 35 s (243 k-points, spin-polarised, light settings) on 4 vCPUs (AMD EPYC), summing to 3.4 min.", "r²SCAN single point, 4 runs (22 atoms, spin-polarised, light settings): from 8 s (120 k-points) to 24 s (162 k-points) on 16 vCPUs (AMD EPYC), summing to 68 s.", "r²SCAN relaxation, 2 runs (11 atoms): 11 s (648 k-points, 4 steps) and 13 s (320 k-points, 7 steps) on 16 vCPUs (AMD EPYC).", "r²SCAN single point with band energies (11 atoms, 320 k-points, bands at 249 k-points): 16 s on 16 vCPUs (AMD EPYC).", "Together these used 43 vCPU-minutes."]}}